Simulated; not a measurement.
{"series": "A free film of a compound in the phase monoclinic (P2₁/c) with (001) faces, 6 layers of cations thick, at +1.5% biaxial strain, bare", "what_changes": "the compound", "about": "These values are gathered from the members' own records, and the series may have further members that aren't given here. A pair of members is compared in the methods that have both. The methods disagree on it if two put it in opposite orders, each by more than any stated margin, and it's otherwise too close to tell if one is within that margin. Signs are counted likewise. A percentage is null where the mean size is within the margin. Agreement between methods doesn't show that they're right.", "quantities": [{"quantity": "the mean surface energy of its two faces, in J/m²", "methods_and_checks": ["Single points, in VASP unless another code is named, on r²SCAN+rVV10 structures that the learned potential PET-MAD searched, at 0 K with static nuclei. One-shot HSE06 is HSE06's energy and levels on r²SCAN+rVV10's orbitals, without self-consistency. r²SCAN+rVV10's bare surface energies, as means over Wulff shapes, against 17 measured on oxides, nearly all by calorimetry on powders: 28% off on average (our mark is 25%), and 7 are too large in size; the changes between them are 79% off (mark 50%), and 37 of 49 go the right way. This missed our marks. The measurements disagree too: monoclinic ZrO2 has 3.45 J/m² by its heat of solution (Radha et al., 2009), and 1.93 by that of adsorbing water (Drazin and Castro, 2015). r²SCAN+rVV10's shifts of the outer atoms, against 18 from diffraction on TiO2, Al2O3, MgO and ZnO: 64% off on average (our mark is 40%), and 12 are too large in size; 16 of 18 have the right sign. This missed our marks. A search with twice the effort, from another seed, found a lower form, by over 0.02 J/m², in 0 of 40 bare films that keep their phase. The largest gain was 0.00 J/m², or 0% of their mean surface energy. The records give the forms so found, but a film with no such start may have missed as much."], "members": [{"member": "HfO2", "r²SCAN+rVV10": 2.067, "r²SCAN": 1.806, "PBEsol": 1.73, "LDA": 2.001, "one-shot HSE06": 1.652, "HSE06": 1.647}, {"member": "ZrO2", "r²SCAN+rVV10": 1.861, "r²SCAN": 1.618, "PBEsol": 1.57, "LDA": 1.848, "one-shot HSE06": 1.503, "HSE06": 1.503}, {"member": "Hf0.5Zr0.5O2", "r²SCAN+rVV10": 1.959, "r²SCAN": 1.708, "PBEsol": 1.648, "LDA": 1.92, "one-shot HSE06": 1.575, "HSE06": 1.572}], "agreement": {"margin": 0.02, "all methods": {"on_each_member's_sign": {"agree": 3, "disagree": 0}, "on_each_pair's_order": {"agree": 3, "disagree": 0}}, "r²SCAN against r²SCAN+rVV10": {"on_each_member's_sign": {"agree": 3, "disagree": 0}, "on_each_pair's_order": {"agree": 3, "disagree": 0}, "mean_difference": -0.252, "mean_absolute_difference_as_percent_of_the_mean_size": 12.8, "mean_absolute_difference_in_changes_between_members_as_percent_of_their_mean_size": 8.7}, "PBEsol against r²SCAN+rVV10": {"on_each_member's_sign": {"agree": 3, "disagree": 0}, "on_each_pair's_order": {"agree": 3, "disagree": 0}, "mean_difference": -0.313, "mean_absolute_difference_as_percent_of_the_mean_size": 16.0, "mean_absolute_difference_in_changes_between_members_as_percent_of_their_mean_size": 22.3}, "LDA against r²SCAN+rVV10": {"on_each_member's_sign": {"agree": 3, "disagree": 0}, "on_each_pair's_order": {"agree": 3, "disagree": 0}, "mean_difference": -0.0393, "mean_absolute_difference_as_percent_of_the_mean_size": 2.0, "mean_absolute_difference_in_changes_between_members_as_percent_of_their_mean_size": 25.7}, "one-shot HSE06 against r²SCAN+rVV10": {"on_each_member's_sign": {"agree": 3, "disagree": 0}, "on_each_pair's_order": {"agree": 3, "disagree": 0}, "mean_difference": -0.386, "mean_absolute_difference_as_percent_of_the_mean_size": 19.7, "mean_absolute_difference_in_changes_between_members_as_percent_of_their_mean_size": 27.7}, "HSE06 against r²SCAN+rVV10": {"on_each_member's_sign": {"agree": 3, "disagree": 0}, "on_each_pair's_order": {"agree": 3, "disagree": 0}, "mean_difference": -0.388, "mean_absolute_difference_as_percent_of_the_mean_size": 19.8, "mean_absolute_difference_in_changes_between_members_as_percent_of_their_mean_size": 30.1}}}, {"quantity": "the film's energy over the compound's usual crystal, in meV per cation", "methods_and_checks": ["Single points, in VASP unless another code is named, on r²SCAN+rVV10 structures that the learned potential PET-MAD searched, at 0 K with static nuclei. One-shot HSE06 is HSE06's energy and levels on r²SCAN+rVV10's orbitals, without self-consistency. r²SCAN+rVV10's bare surface energies, as means over Wulff shapes, against 17 measured on oxides, nearly all by calorimetry on powders: 28% off on average (our mark is 25%), and 7 are too large in size; the changes between them are 79% off (mark 50%), and 37 of 49 go the right way. This missed our marks. The measurements disagree too: monoclinic ZrO2 has 3.45 J/m² by its heat of solution (Radha et al., 2009), and 1.93 by that of adsorbing water (Drazin and Castro, 2015). r²SCAN+rVV10's shifts of the outer atoms, against 18 from diffraction on TiO2, Al2O3, MgO and ZnO: 64% off on average (our mark is 40%), and 12 are too large in size; 16 of 18 have the right sign. This missed our marks. A search with twice the effort, from another seed, found a lower form, by over 0.02 J/m², in 0 of 40 bare films that keep their phase. The largest gain was 0.00 J/m², or 0% of their mean surface energy. The records give the forms so found, but a film with no such start may have missed as much."], "members": [{"member": "HfO2", "r²SCAN+rVV10": 605.5, "r²SCAN": 526.6, "PBEsol": 508.3, "LDA": 604.9, "one-shot HSE06": 488.0, "HSE06": 486.9}, {"member": "ZrO2", "r²SCAN+rVV10": 555.3, "r²SCAN": 481.0, "PBEsol": 476.5, "LDA": 573.7, "one-shot HSE06": 458.1, "HSE06": 457.7}, {"member": "Hf0.5Zr0.5O2", "r²SCAN+rVV10": 579.7, "r²SCAN": 503.1, "PBEsol": 492.1, "LDA": 588.6, "one-shot HSE06": 472.7, "HSE06": 471.8}], "agreement": {"margin": 3.0, "all methods": {"on_each_member's_sign": {"agree": 3, "disagree": 0}, "on_each_pair's_order": {"agree": 3, "disagree": 0}}, "r²SCAN against r²SCAN+rVV10": {"on_each_member's_sign": {"agree": 3, "disagree": 0}, "on_each_pair's_order": {"agree": 3, "disagree": 0}, "mean_difference": -76.6, "mean_absolute_difference_as_percent_of_the_mean_size": 13.2, "mean_absolute_difference_in_changes_between_members_as_percent_of_their_mean_size": 9.2}, "PBEsol against r²SCAN+rVV10": {"on_each_member's_sign": {"agree": 3, "disagree": 0}, "on_each_pair's_order": {"agree": 3, "disagree": 0}, "mean_difference": -87.9, "mean_absolute_difference_as_percent_of_the_mean_size": 15.1, "mean_absolute_difference_in_changes_between_members_as_percent_of_their_mean_size": 36.7}, "LDA against r²SCAN+rVV10": {"on_each_member's_sign": {"agree": 3, "disagree": 0}, "on_each_pair's_order": {"agree": 3, "disagree": 0}, "mean_difference": 8.9, "mean_absolute_difference_as_percent_of_the_mean_size": 1.6, "mean_absolute_difference_in_changes_between_members_as_percent_of_their_mean_size": 37.8}, "one-shot HSE06 against r²SCAN+rVV10": {"on_each_member's_sign": {"agree": 3, "disagree": 0}, "on_each_pair's_order": {"agree": 3, "disagree": 0}, "mean_difference": -107.0, "mean_absolute_difference_as_percent_of_the_mean_size": 18.5, "mean_absolute_difference_in_changes_between_members_as_percent_of_their_mean_size": 40.4}, "HSE06 against r²SCAN+rVV10": {"on_each_member's_sign": {"agree": 3, "disagree": 0}, "on_each_pair's_order": {"agree": 3, "disagree": 0}, "mean_difference": -108.0, "mean_absolute_difference_as_percent_of_the_mean_size": 18.6, "mean_absolute_difference_in_changes_between_members_as_percent_of_their_mean_size": 41.8}}}, {"quantity": "the film's gap, in eV", "methods_and_checks": ["Single points, in VASP unless another code is named, on r²SCAN+rVV10 structures that the learned potential PET-MAD searched, at 0 K with static nuclei. One-shot HSE06 is HSE06's energy and levels on r²SCAN+rVV10's orbitals, without self-consistency. The crystals' ionisation energies in HSE06, one-shot or self-consistent, against 9 from photoemission on oxides and GaN: 7% off on average (our mark is 10%), and 3 are too large in size; the changes between them are 71% off (mark 50%), and 24 of 27 go the right way. This missed our marks. A search with twice the effort, from another seed, found a lower form, by over 0.02 J/m², in 0 of 40 bare films that keep their phase. The largest gain was 0.00 J/m², or 0% of their mean surface energy. The records give the forms so found, but a film with no such start may have missed as much. One-shot gaps are wider than self-consistent ones by 10% in TiO2, 32% in CeO2, and within 5% of them in our other compounds that had both."], "members": [{"member": "HfO2", "r²SCAN+rVV10": 4.16, "one-shot HSE06": 5.36, "HSE06": 5.22}, {"member": "ZrO2", "r²SCAN+rVV10": 3.92, "one-shot HSE06": 5.13, "HSE06": 5.01}, {"member": "Hf0.5Zr0.5O2", "r²SCAN+rVV10": 3.89, "one-shot HSE06": 5.1, "HSE06": 4.98}], "agreement": {"margin": 0.05, "all methods": {"on_each_member's_sign": {"agree": 3, "disagree": 0}, "on_each_pair's_order": {"agree": 2, "disagree": 0, "too_close_to_tell": 1}}, "one-shot HSE06 against r²SCAN+rVV10": {"on_each_member's_sign": {"agree": 3, "disagree": 0}, "on_each_pair's_order": {"agree": 2, "disagree": 0, "too_close_to_tell": 1}, "mean_difference": 1.21, "mean_absolute_difference_as_percent_of_the_mean_size": 30.2, "mean_absolute_difference_in_changes_between_members_as_percent_of_their_mean_size": 3.7}, "HSE06 against r²SCAN+rVV10": {"on_each_member's_sign": {"agree": 3, "disagree": 0}, "on_each_pair's_order": {"agree": 2, "disagree": 0, "too_close_to_tell": 1}, "mean_difference": 1.08, "mean_absolute_difference_as_percent_of_the_mean_size": 27.1, "mean_absolute_difference_in_changes_between_members_as_percent_of_their_mean_size": 11.1}}}, {"quantity": "the crystal's ionisation energy through the film's faces, as their mean, in eV", "methods_and_checks": ["Single points, in VASP unless another code is named, on r²SCAN+rVV10 structures that the learned potential PET-MAD searched, at 0 K with static nuclei. One-shot HSE06 is HSE06's energy and levels on r²SCAN+rVV10's orbitals, without self-consistency. The crystals' ionisation energies in HSE06, one-shot or self-consistent, against 9 from photoemission on oxides and GaN: 7% off on average (our mark is 10%), and 3 are too large in size; the changes between them are 71% off (mark 50%), and 24 of 27 go the right way. This missed our marks. A search with twice the effort, from another seed, found a lower form, by over 0.02 J/m², in 0 of 40 bare films that keep their phase. The largest gain was 0.00 J/m², or 0% of their mean surface energy. The records give the forms so found, but a film with no such start may have missed as much. One-shot gaps are wider than self-consistent ones by 10% in TiO2, 32% in CeO2, and within 5% of them in our other compounds that had both."], "members": [{"member": "HfO2", "r²SCAN+rVV10": 7.67, "one-shot HSE06": 8.41, "HSE06": 8.38}, {"member": "ZrO2", "r²SCAN+rVV10": 7.51, "one-shot HSE06": 8.24, "HSE06": 8.2}, {"member": "Hf0.5Zr0.5O2", "r²SCAN+rVV10": 7.58, "one-shot HSE06": 8.31, "HSE06": 8.28}], "agreement": {"margin": 0.05, "all methods": {"on_each_member's_sign": {"agree": 3, "disagree": 0}, "on_each_pair's_order": {"agree": 3, "disagree": 0}}, "one-shot HSE06 against r²SCAN+rVV10": {"on_each_member's_sign": {"agree": 3, "disagree": 0}, "on_each_pair's_order": {"agree": 3, "disagree": 0}, "mean_difference": 0.733, "mean_absolute_difference_as_percent_of_the_mean_size": 9.7, "mean_absolute_difference_in_changes_between_members_as_percent_of_their_mean_size": 6.2}, "HSE06 against r²SCAN+rVV10": {"on_each_member's_sign": {"agree": 3, "disagree": 0}, "on_each_pair's_order": {"agree": 3, "disagree": 0}, "mean_difference": 0.7, "mean_absolute_difference_as_percent_of_the_mean_size": 9.2, "mean_absolute_difference_in_changes_between_members_as_percent_of_their_mean_size": 12.5}}}, {"quantity": "the mean surface stress, in N/m", "methods_and_checks": ["Single points, in VASP unless another code is named, on r²SCAN+rVV10 structures that the learned potential PET-MAD searched, at 0 K with static nuclei. One-shot HSE06 is HSE06's energy and levels on r²SCAN+rVV10's orbitals, without self-consistency. It hasn't been checked against measurements. A search with twice the effort, from another seed, found a lower form, by over 0.02 J/m², in 0 of 40 bare films that keep their phase. The largest gain was 0.00 J/m², or 0% of their mean surface energy. The records give the forms so found, but a film with no such start may have missed as much."], "members": [{"member": "HfO2", "r²SCAN+rVV10": 2.57}, {"member": "ZrO2", "r²SCAN+rVV10": 2.35}, {"member": "Hf0.5Zr0.5O2", "r²SCAN+rVV10": 2.48}]}]}